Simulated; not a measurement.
{"what": "Modifying a surface, as before an etch: OH replaced by Cl, on Si₀.₅Ge₀.₅(100), with OH on each dimer's Si and H on its Ge, on alternate sides of the row", "coverage": "1 exchange in the cell, which is 0.8 per nm², or 1/8 for each (1×1) cell of the unreconstructed face", "series": "The coverage changes, through 1, 2, 3 and 4 in the cell.", "method": "Plane-wave PAW DFT in our DFT code, with a smooth cutoff centred on 570 eV, a Γ-centred 3×3 mesh, a dipole correction, and Gaussian smearing of 0.02 eV, extrapolated to zero. Slabs and gases were relaxed in r²SCAN+rVV10. RPBE, rev-vdW-DF2 and HSE06 are single points on the r²SCAN+rVV10 structures and lattice, and of those only rev-vdW-DF2 has dispersion. The cell keeps the untreated lattice, so a modified layer can be strained. Energies have no zero-point, thermal or spin–orbit terms, and none is a barrier. Each slab's energy had a search for lower electronic states, spin-polarised ones included (a lighter one in HSE06). Each gas is the lowest of a few shapes, in each functional's own lowest spin, which needn't be the measured ground state.", "starting_surface": "Ge₂₈H₂₄O₄Si₂₈, over 122.5 Å². The slab was cut from the bulk crystal, with 7 atomic layers and an H-capped back. The lowest 2 layers and their H are held. The best arrangements from annealing with the learned potential PET-MAD-S were at most 0.01 eV lower in DFT. The alloy is one random arrangement, with each layer half Ge and every dimer Si–Ge, whereas Ge gathers at a real face.", "search": "Basin hopping with short anneals, on the learned potentials PET-MAD-XS and PET-MAD-S (1.6), which have no spin, tried 4,355 structures, with the added atoms on the surface, in its bonds and beneath it. The lowest structures with other added elements were also tried here, first on a learned potential. The surface's own atoms could move, but none was added or lost beyond the exchange, which fixes only the net composition. A structure didn't count if a molecule had come off (but for a hydride that hydrogen bonds hold), if two like added atoms had bonded, if one lay among the held atoms, or if it stood over 6 Å above the starting top. Nor did a plain overlayer beneath which Si and Ge had changed places, though in r²SCAN+rVV10 two such exchanges together lowered the bare face's mean reaction energies with H, F, Cl and Br by 1 to 14% (0.06 to 0.77 eV a cell). Nor did one in which another OH had come apart, though that can be downhill by itself. DFT calculated 14 of them and relaxed 9, with PET-MAD-S choosing the optimiser's steps. The lowest in this cell needn't be the real surface's form, nor one that it can reach.", "known_errors": "This kind's check against measurements passed for structures, and missed for energies and levels. In r²SCAN+rVV10, 25 bond lengths of adatoms on metals, Si and Ge were off by a mean 1.3% (0.03 Å), and the commonest site was right in all 30 layers, though for I on Ni(100) the lowest structure was a rebuilt one, and not the measured overlayer. It overbound H, O, Cl and I on metals by a mean 12% of the bond to the free atom (0.41 eV in 14 cases, against a mark of 8%), and by 28% in the four with a halogen. On those 14, rev-vdW-DF2 erred by 12% and RPBE by 5%. They take the lowest calculated coverage, which can be below the measured one. In r²SCAN+rVV10, eight changes of a work function, ionisation energy or electron affinity were off by a mean 38% (0.51 eV, against a mark of 25%), and 11 of 12 measured signs were right. The largest error was 87% (2.6 eV), for O on diamond, where the search found a rebuilt layer that the real surface needn't have. No binding energy was checked on a semiconductor. Against nine measured enthalpies of reactions among main-group gases, the bare electronic energies were off by a mean 2% (0.16 eV) in r²SCAN+rVV10, 8% in RPBE, 5% in rev-vdW-DF2 and 2% in HSE06. Against four of tungsten's fluorides, which also lack spin–orbit coupling, r²SCAN+rVV10 overbound by a mean 7% (0.9 eV). Removal energies haven't been checked against measurements, and aren't etch rates. They can jump by several eV between coverages, with how well the hole heals. Of about 1,600 whose remaining atoms another calculation also reached, a fifth were over 10% lower with the rest in its lowest known form. RPBE's removal energies can be far below the others'. In one test each on Si, TiN and HfO₂, relaxing the slabs in RPBE at its own volume raised them by 1, 5 and 19% (up to 0.65 eV), which closed under a fifth of that difference. A second search, twice as hard and from another seed, ended over 0.05 eV a cell above or below the first in 3 of 78 plain overlayers, and in 33 of 76 rebuilt layers. Those 33 differed by a median 3% of the mean reaction energy (0.04 eV), and four by over 10%. On the same structures and one k-point, VASP differed from our DFT code by a mean 0.7% in both 173 reaction energies (0.01 eV) and 100 removal energies (0.03 eV).", "lowest_structure_in_r²SCAN+rVV10": "The added atoms lie on the surface, and break none of its back bonds.", "reaction_energies_eV (negative is downhill)": [{"reaction": "OH(surface) + HCl(g) → Cl(surface) + H₂O(g)", "mean_from_the_starting_surface": {"r²SCAN+rVV10": -0.24, "RPBE": -0.25, "rev-vdW-DF2": -0.29, "HSE06": -0.23}, "methods_on_its_sign": "they agree"}, {"reaction": "OH(surface) + 1/2 Cl₂(g) → Cl(surface) + 1/2 O₂(g) + 1/2 H₂(g)", "mean_from_the_starting_surface": {"r²SCAN+rVV10": 1.29, "RPBE": 1.2, "rev-vdW-DF2": 1.27, "HSE06": 1.41}, "methods_on_its_sign": "they agree"}], "taking_off_an_atom": {"about": "The energy to take one atom of the surface into the gas, alone or with ligands from within 5 Å. PET-MAD-S ranked up to 12 unlike atoms that have enough within that reach, mostly with only their own and the nearest others, and DFT relaxed what the easiest of those left behind. That had no further search, so each value is an upper bound on its reaction's energy in this cell. A lone atom was taken from a modified site. Bonds and moves are net changes, since a like atom can drop into the hole. Only these products were tried.", "from_this_surface": [{"leaves_as": "GeCl(g)", "its_unpaired_electrons_in_r²SCAN+rVV10": 1, "energy_eV": {"r²SCAN+rVV10": 5.45, "RPBE": 4.15, "rev-vdW-DF2": 4.84, "HSE06": 5.14}, "methods_on_the_sign": "they agree", "bonds_cut": {"Ge–Ge": 1, "Ge–Si": 2}, "its_ligands": "It had 1 of its 1 ligand already. For this product no atom was tried with its neighbours' ligands, which could cost less.", "atoms_tried": 1, "largest_move_of_the_rest_Å": 2.67}], "from_the_starting_surface": [{"leaves_as": "Si(g)", "its_unpaired_electrons_in_r²SCAN+rVV10": 2, "energy_eV": {"r²SCAN+rVV10": 6.33, "RPBE": 5.66, "rev-vdW-DF2": 5.86, "HSE06": 6.26}, "methods_on_the_sign": "they agree", "bonds_cut": {"Si–Si": 2, "Ge–Si": 1, "Si–O": 1}, "net_bonds_gained_by_the_rest": {"Si–O": 2}, "atoms_tried": 6, "largest_move_of_the_rest_Å": 2.49}, {"leaves_as": "GeH(g)", "its_unpaired_electrons_in_r²SCAN+rVV10": 1, "energy_eV": {"r²SCAN+rVV10": 5.8, "RPBE": 4.65, "rev-vdW-DF2": 5.09, "HSE06": 5.7}, "methods_on_the_sign": "they agree", "bonds_cut": {"Ge–Ge": 2, "Ge–Si": 1}, "its_ligands": "It had 1 of its 1 ligand already. For this product no atom was tried with its neighbours' ligands, which could cost less.", "atoms_tried": 4, "largest_move_of_the_rest_Å": 1.98, "doubts": ["Some of these results are doubtful; see the notes after them."], "notes_on_the_results": {"doubts": ["It has little or no gap in r²SCAN+rVV10, and the mesh was chosen for a slab with one.", "In HSE06 the program warned of: unconfirmed state."]}}]}, "the_modified_layer": {"about": "All in r²SCAN+rVV10, as means over each group. For the surface's own atoms, two numbers are the values before and after the modification. Bonds are judged by distance. A back bond joins two of the starting surface's atoms, other than H and terminal groups, and counts as broken once it's 25% longer or another atom has gone into it. ICOHP (more negative for a stronger covalent bond, and not a bond energy) and the bond order ICOBI come from our DFT code's own, still provisional projection, and compare only between bonds of the same elements. Bader's charges are left out where their basins are in doubt. Löwdin's depend on the projection, and show only trends.", "added_atoms": [{"atoms": "1 Cl, bonded to 1 Ge", "height_over_those_Å": 2.05, "Bader_charge_e": -0.61, "Löwdin_charge_e": -0.32, "Cl–Ge": {"length_Å": 2.244, "ICOHP_eV": -5.37, "ICOBI": 0.77}}], "lowest_and_highest_added_atom_over_the_starting_top_Å": [-0.15, -0.15], "mean_distance_to_the_nearest_like_added_atom_Å": {"Cl": 11.07}, "the_surface's_atoms": [{"atoms": "1 Ge, bonded to 1 Cl of the added atoms", "rise_Å": -0.13, "Bader_charge_e": [0.11, 0.19], "change_of_Löwdin_charge_e": 0.2, "back_bonds_an_atom": {"before": 3.0, "kept": 3.0}, "kept_back_bonds": {"to": "Ge, Si", "length_Å": [2.436, 2.436], "ICOHP_eV": [-5.14, -5.16], "ICOBI": [0.89, 0.862]}}], "broken_back_bonds_in_the_cell": 0}, "levels_eV": {"about": "The edges are the highest filled and lowest empty levels on the mesh, from the vacuum over the top face. The whole slab's are often states of its untreated back, so the upper half's take only levels with a third or more of their weight above about the starting slab's middle, and can jump by 1 eV or more as a level crosses that share. They are a thin slab's, which may be surface states, and aren't the bulk's ionisation energy or electron affinity.", "edges": {"r²SCAN+rVV10": {"before": {"whole_slab": [-4.7, -3.37], "upper_half": [-4.7, -3.37]}, "after": {"whole_slab": [-5.21, -3.87], "upper_half": [-5.21, -3.87]}}, "HSE06": {"before": {"whole_slab": [-4.96, -3.23], "upper_half": [-4.96, -3.23]}, "after": {"whole_slab": [-5.47, -3.73], "upper_half": [-5.47, -3.73]}}}, "rise_of_the_vacuum_level_over_the_held_atoms'_potential": {"r²SCAN+rVV10": 0.54, "RPBE": 0.52, "rev-vdW-DF2": 0.52, "HSE06": 0.54}}, "other_structures": {"others_that_r²SCAN+rVV10_relaxed_to_within_0.01_to_0.2_eV_a_cell": 6, "some_with_other_sites_or_bonds (which needn't be the next lowest)": [{"r²SCAN+rVV10_energy_above_this_one_eV_a_cell": 0.0, "added_atoms": "1 Cl bonded to 1 Si. Broken bonds of the surface's own: 0."}, {"r²SCAN+rVV10_energy_above_this_one_eV_a_cell": 0.76, "added_atoms": "1 Cl bonded to 1 Si. Broken bonds of the surface's own: 1."}]}, "structure": {"about": "Relaxed in r²SCAN+rVV10, in Cartesian Å, and without its 56 deepest atoms.", "cell": [[11.067, 0.0, 0.0], [0.0, 11.067, 0.0], [0.0, 0.0, 31.0]], "added": ["Cl 2.46 2.61 13.06"], "others": ["H 5.51 0.55 13.33", "H 0.66 0.73 13.00", "H 0.45 4.94 12.89", "O 10.87 5.63 12.73", "O 5.27 10.97 12.66", "H 8.19 2.99 12.60", "O 0.07 0.08 12.59", "H 8.38 8.14 12.58", "H 2.67 8.55 12.57", "H 5.72 5.49 12.51", "Si 10.54 6.04 11.16", "Ge 7.79 3.33 11.16", "Ge 8.81 7.77 11.15", "Ge 2.26 8.89 11.13", "Si 6.08 5.08 11.12", "Si 4.99 0.43 11.12", "Si 0.50 10.63 11.09", "Ge 3.25 2.17 11.01", "Ge 6.83 1.43 9.95", "Si 9.78 9.61 9.94", "Ge 1.29 6.99 9.94", "Ge 4.23 4.13 9.93", "Si 7.01 6.84 9.86", "Ge 9.65 4.24 9.85", "Si 4.08 9.76 9.84", "Si 1.42 1.28 9.75"]}, "run_times": ["r²SCAN+rVV10 relaxation of the starting surface in our DFT code, with other functionals' single points (84 atoms): 1,372 s on 16 vCPUs (AMD EPYC 9755).", "r²SCAN+rVV10 relaxations of a gas in our DFT code, with other functionals' single points, 8 runs (1 to 3 atoms): 29 to 800 s each on 8 vCPUs (AMD EPYC).", "r²SCAN+rVV10 relaxations with the treatment undone, in our DFT code (84 atoms): 403 s on 16 vCPUs (AMD EPYC).", "r²SCAN+rVV10 relaxations of the surfaces that products leave behind, in our DFT code, with other functionals' single points (82 atoms): 19,327 s on 32 vCPUs (Intel Xeon).", "HSE06 single points in our DFT code, from r²SCAN+rVV10's states, 2 runs (82 to 83 atoms): 82 to 141 s each on one H100.", "basin hopping on the learned potentials PET-MAD-XS and PET-MAD-S (1.6), 2 runs (83 atoms): 1,019 to 1,109 s each on 16 vCPUs (AMD EPYC).", "r²SCAN+rVV10 relaxations of a coverage's candidates in our DFT code, with other functionals' single points (83 atoms): 11,319 s on 16 vCPUs (Intel Xeon).", "relaxations with a learned potential, and not DFT (83 atoms): 1 s on one shared H100.", "r²SCAN+rVV10 relaxations of the surfaces that products leave behind, in our DFT code, with other functionals' single points (81 atoms): 3,098 s on 16 vCPUs (Intel Xeon)."]}